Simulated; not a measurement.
{"formula": "Ag2Sn3Se8", "space_group": "C2/m", "property": "Bader charges", "method": {"name": "r²SCAN+rVV10, with Bader's analysis of the density", "program": "our DFT code", "known_error": "In our tests on over 100 crystals, our DFT code's and VASP's mean charges of an element differed by 0.01 e in the median, and by about 0.3 e at most, in perchlorates, where our DFT code's match a calculation with all the electrons."}, "notes": ["Sites are numbered by element in the order of the structure's list, and are given only where an element's atoms differ by 0.05 e or more.", "A Bader charge is not an oxidation state: in a salt it's usually smaller, and in an alloy it also counts how the atoms share the space.", "Our own script averages the atoms' charges, and gives any maximum of the density on a bond between two like atoms of a non-metal or metalloid to those atoms.", "Electrons between the atoms, as in an electride, count as an atom's unless the density has a maximum there.", "The values leave out spin–orbit coupling."], "values": {"mean_charges_e": {"Ag": 0.42, "Sn": 1.35, "Se": -0.61}, "charges_of_unlike_sites_e": {"Se1": -0.66, "Se2": -0.67, "Se3": -0.56}, "mean_basin_volumes_Å3": {"Ag": 19.9, "Sn": 17.1, "Se": 30.3}}, "structure": {"cell": {"a": 12.834, "b": 7.585, "c": 6.916, "beta": 98.38}, "sites": [["Ag", "4i", 0.2854, 0, 0.9409], ["Sn", "2a", 0, 0, 0], ["Sn", "4h", 0, 0.2525, 0.5], ["Se", "4i", 0.1204, 0, 0.3544], ["Se", "4i", 0.3804, 0, 0.6189], ["Se", "8j", 0.1301, 0.2328, 0.8527]], "relaxed_in": "r²SCAN+rVV10", "starting_structure": "a calculated one from the Alexandria database"}, "ground_state": {"method": "r²SCAN+rVV10", "program": "our DFT code", "energy_above_hull_meV_per_atom": 92, "magnetic_order": "none"}, "run_times": {"this_property": ["Our DFT code, r²SCAN+rVV10 single point with Bader charges (13 atoms, 288 k-points): 39 s on 16 vCPUs (AMD EPYC)."]}}